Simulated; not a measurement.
{"formula": "CsTlNbBr6", "space_group": "C2/c", "property": "band gap", "method": {"name": "HSE06, without phonons or spin–orbit coupling", "program": "dft", "known_error": "In our one test on a magnet of a 4d or 5d metal HSE06's gap was about 2 eV wider than the measured one, and in 44 magnetic insulators of 3d metals it missed by 0.7 eV on average."}, "notes": ["The least direct gap is taken within one spin.", "Spin–orbit coupling, which is left out, may narrow this gap.", "In our tests on 202 insulators with thallium, it took 0.15 eV off the gap in the median, and up to 1.0.", "HSE06's band edges were sought on its k-mesh, at points where the ground state's bands lie at or near their edges, and where its own levels pointed to a narrower gap. So a place that symmetry doesn't fix is usually taken from those bands, and is only rough.", "An atomic sphere holds only a third to three quarters of a 4d or 5d ion's spin.", "Coordinates of k are in the reciprocal axes of the conventional cell.", "The remaining notes are on the crystal's structure and ground state.", "r²SCAN+rVV10 can choose the wrong magnetic order, or give one to a crystal that really has none."], "caution": "The crystal's structure or ground state is in some doubt; see the notes after the results.", "values": {"band_gap_eV": 1.4, "gap_type": "indirect", "valence_top_at": "zone-boundary point k = (0, 1, 0)", "conduction_bottom_at": "near k = (0.43, 0, −0.26)", "least_direct_gap_eV": 1.52, "least_direct_gap_at": "zone-boundary point k = (0, 1, 0)", "band_gap_with_spin_orbit_eV": null, "sizes_of_the_largest_moments_within_atomic_spheres_μB": {"Nb": 0.7}}, "structure": {"cell": {"a": 8.681, "b": 11.274, "c": 13.771, "beta": 95.61}, "sites": [["Cs", "4a", 0, 0, 0], ["Tl", "4e", 0, 0.2581, 0.25], ["Nb", "4e", 0, 0.6532, 0.25], ["Br", "8f", 0.1561, 0.4882, 0.3448], ["Br", "8f", 0.1783, 0.192, 0.8459], ["Br", "8f", 0.1792, 0.3385, 0.6127]], "relaxed_in": "r²SCAN+rVV10", "starting_structure": "a calculated one from the Alexandria database"}, "ground_state": {"method": "r²SCAN+rVV10", "program": "dft", "energy_above_hull_meV_per_atom": 98, "band_gap_eV": 0.39, "band_gap_with_spin_orbit_eV": 0.38, "magnetic_order": "ferromagnetic", "kind_of_order_is_decided_in_this_method": false}, "notes_on_the_results": {"notes": ["Both edges belong to the majority spin.", "HSE06 with spin–orbit coupling isn't set up here for magnets. The change that the coupling makes in r²SCAN+rVV10 would leave a gap of 1.40 eV, but what it does to this partly filled shell there needn't hold in HSE06.", "The remaining notes are on the crystal's structure and ground state.", "The crystal's relaxation began in space group P-31c with 18 atoms in the primitive cell, and didn't keep that symmetry.", "The magnetic order is undecided, since the lowest states are too close to rank with confidence."]}, "run_times": {"this_property": ["HSE06 single point with band energies (18 atoms, 12 k-points, bands at 5 k-points, spin-polarised): 62 s on 32 vCPUs (Intel Xeon)."]}}